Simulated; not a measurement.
{"formula": "LiMn4O8", "space_group": "P2_12_12_1", "property": "lattice thermal conductivity", "of": {"temperature_K": 300}, "method": {"name": "the phonons' Boltzmann equation with three-phonon, four-phonon and isotope scattering but none by spins, and wave-like tunnelling between branches, on forces from r²SCAN+U", "program": "The DFT code, phono3py 4.13 and FourPhonon 1.3, with our own scripts for the force constants", "known_error": "In our test of r²SCAN near 300 K on 44 crystals that are bonded in three dimensions, it lay typically 13% above single crystals' measured values and 50% above polycrystals', and one in ten was off by a factor of 2. None of those was a metal or a magnet, or held hydrogen."}, "notes": ["The conductivity is a mean over directions, for the perfect lattice as it is at 0 K, whether or not that survives to this temperature.", "The force constants were fitted to the forces in 70 randomly displaced supercells, with Born charges found by perturbation theory with PBEsol+U, on the crystal as relaxed in that, with a U of 3.9 eV on Mn.", "The forces are those of the antiferromagnetic state that was calculated, at 0 K. Heat that the spins carry is left out, and so is their scattering of phonons. That scattering would lower the lattice's part, above all where the spins are disordered. In our test at 300 K, MnF₂, MnO and MnTe, and NiO and Fe₂O₃ with a U, came out at 0.7 to 1.4 times their measured conductivities, but Cr₂O₃ at 3.4 times.", "The strongest bonds set the cubic forces' share, which says little of a loosely held atom.", "The carriers' medians are weighted by the heat that each mode carries, and that of the free path needn't be the product of the other two. These medians follow whichever modes still carry the heat, so more scattering can raise them.", "Branches are counted from the lowest at each wavevector.", "The phonons' mesh has 125 wavevectors, and a listed mode's share of the heat is that of all its equivalent wavevectors together. The modes nearest Γ also stand for the longer waves that the mesh misses, so their shares, and those of the lowest frequencies, depend on the mesh.", "Tunnelling between branches is in the conductivity, and is left out of the shares of the heat and of the medians.", "The crystal is taken as perfectly ordered, and any mixing of its elements on one kind of site, as in a solid solution, would usually lower the conductivity, and greatly if their masses differ widely.", "An element's sites are numbered in the order in which the structure lists them.", "The heat capacity and the diffusivity too are the vibrations' alone.", "Wavevectors q are in the reciprocal axes of the conventional cell.", "The remaining notes are on the crystal's structure and ground state.", "In our tests on oxides, the gap in r²SCAN with a U missed measured ones by 0.5 eV on average, and was about as often too wide as too narrow.", "r²SCAN+U can choose the wrong magnetic order, or give one to a crystal that really has none.", "With a U, an order of the d orbitals can distort a crystal far more than it really does."], "structure": {"cell": {"a": 8.079, "b": 8.092, "c": 8.36}, "sites": [["Li", "4a", 0.0052, 0.0047, 0.4991], ["Mn", "4a", 0.1205, 0.8719, 0.8741], ["Mn", "4a", 0.1216, 0.1263, 0.1249], ["Mn", "4a", 0.1251, 0.3825, 0.3658], ["Mn", "4a", 0.127, 0.6243, 0.614], ["O", "4a", 0.1043, 0.8994, 0.1342], ["O", "4a", 0.1051, 0.111, 0.8994], ["O", "4a", 0.1155, 0.616, 0.3865], ["O", "4a", 0.1162, 0.3894, 0.5931], ["O", "4a", 0.1346, 0.631, 0.8466], ["O", "4a", 0.1359, 0.1473, 0.3553], ["O", "4a", 0.1371, 0.3676, 0.1348], ["O", "4a", 0.1456, 0.8572, 0.6197]], "relaxed_in": "r²SCAN+U (U = 1.7 eV on Mn)", "starting_structure": "a measured one from the Crystallography Open Database"}, "values": {"conductivity_W_per_m_K": 14, "conductivity_by_axis_W_per_m_K": {"a": 14, "b": 14, "c": 14}, "isotopically_pure_conductivity_W_per_m_K": 14, "conductivity_in_100_nm_grains_W_per_m_K": 6.6, "conductivity_by_axis_within_one_100_nm_grain_W_per_m_K": {"a": 6.5, "b": 6.7, "c": 6.5}, "frequency_below_which_heat_is_carried_in_100_nm_grains_cm-1": {"50%": 87, "90%": 162}, "percent_of_heat_by_the_lowest_three_branches_in_100_nm_grains": 60, "lattice_thermal_diffusivity_mm2_per_s": 5.0, "isochoric_heat_capacity_MJ_per_m3_K": 2.78, "heat_carriers": {"median_free_path_nm": 110, "median_speed_km_per_s": 4.0, "median_lifetime_ps": 27, "percent_of_heat_capacity_that_carries_half_the_heat": 0.51}, "frequency_below_which_heat_is_carried_cm-1": {"50%": 71, "90%": 129}, "percent_of_heat_by_frequency_cm-1": {"0 to 40": 21, "40 to 60": 20, "60 to 80": 26, "80 to 100": 12, "100 to 120": 8, "120 to 140": 5, "140 to 160": 3, "over 160": 5}, "percent_of_heat_by_branch": {"1": 25, "2": 31, "3": 23, "4": 3, "5": 3, "6": 2, "7 to 156": 13}, "modes_that_carry_the_most_heat": [{"branch": 3, "at": "q = (0, 0, 1/5)", "equivalent_wavevectors": 2, "frequency_cm-1": 51, "speed_km_per_s": 6.3, "lifetime_ps": 50, "percent_of_heat": 3.2}, {"branch": 1, "at": "q = (0, 0, 1/5)", "equivalent_wavevectors": 2, "frequency_cm-1": 33, "speed_km_per_s": 4.2, "lifetime_ps": 110, "percent_of_heat": 3.1}, {"branch": 3, "at": "q = (1/5, 0, 1/5)", "equivalent_wavevectors": 4, "frequency_cm-1": 78, "speed_km_per_s": 6.2, "lifetime_ps": 28, "percent_of_heat": 3.0}, {"branch": 2, "at": "q = (0, 0, 1/5)", "equivalent_wavevectors": 2, "frequency_cm-1": 35, "speed_km_per_s": 4.2, "lifetime_ps": 100, "percent_of_heat": 3.0}, {"branch": 3, "at": "q = (1/5, 1/5, 1/5)", "equivalent_wavevectors": 8, "frequency_cm-1": 100, "speed_km_per_s": 6.2, "lifetime_ps": 15, "percent_of_heat": 2.9}, {"branch": 3, "at": "q = (0, 1/5, 1/5)", "equivalent_wavevectors": 4, "frequency_cm-1": 78, "speed_km_per_s": 6.2, "lifetime_ps": 26, "percent_of_heat": 2.9}, {"branch": 1, "at": "q = (1/5, 0, 0)", "equivalent_wavevectors": 2, "frequency_cm-1": 35, "speed_km_per_s": 4.2, "lifetime_ps": 99, "percent_of_heat": 2.9}, {"branch": 2, "at": "q = (0, 1/5, 1/5)", "equivalent_wavevectors": 4, "frequency_cm-1": 51, "speed_km_per_s": 4.4, "lifetime_ps": 50, "percent_of_heat": 2.8}], "heat_capacity_weighted_anharmonic_linewidth_percent_of_frequency": 0.95, "cubic_forces_at_classical_thermal_displacements_percent_of_harmonic": 14, "four_phonon_percent_of_heat_carrying_phonons_scattering": 2, "tunnelling_percent_of_conductivity": 4}, "ground_state": {"method": "r²SCAN+U", "program": "dft", "energy_above_hull_meV_per_atom": 34, "magnetic_order": "antiferromagnetic"}, "notes_on_the_results": {"notes": ["The conductivity would be 2% higher without four-phonon scattering, and unchanged in the relaxation-time approximation.", "Our own correction for the longest sound waves, which phono3py's mesh samples poorly, gives 19% of the conductivity.", "The grains' walls are taken to scatter every phonon. The conductivity in grains includes 0.50 W/(m K) of tunnelling, which was calculated again with the walls' scattering added to the modes' widths. The values by axis within one grain include tunnelling.", "Tunnelling isn't calculated again for the mean values without four-phonon scattering and with one isotope of each element, but is held at 0.49 W/(m K).", "By the fitted force constants, the lowest optical mode at Γ is 108 cm⁻¹, with 71% of its kinetic energy on Mn (34% on Mn1 and 15% on Mn4) and 29% on O; and the lowest mode of the waves that double the cell, at q = (0, 0, 1/2), is 79 cm⁻¹, with 63% of its kinetic energy on Mn (18% on Mn1 and 16% on Mn2) and 35% on O. A mode can be low because its atoms are heavy, so these shares needn't show which atom is held most loosely.", "A separate calculation of its harmonic spectrum, by frozen waves, found no imaginary mode at its own wavevectors.", "The remaining notes are on the crystal's structure and ground state.", "The crystal's relaxation began in space group P2_13 with 52 atoms in the primitive cell, and didn't keep that symmetry."]}, "run_times": {"this_property": ["Drawing of randomly displaced supercells: 7 s on 4 vCPUs (AMD EPYC).", "r²SCAN+U single point, 74 runs (spin-polarised): from 1.8 min (156 atoms, 4 k-points) to 20 min (260 atoms, 2×2×2 k-mesh) on 16 vCPUs, summing to 6.4 h.", "PBEsol+U single point, 3 runs (52 atoms, spin-polarised): from 31 s (3×3×3 k-mesh) to 1.8 min (96 k-points) on 16 vCPUs (Intel Xeon), summing to 3.0 min.", "PBEsol+U search for the lowest filling of the orbitals (52 atoms, 4 k-points, spin-polarised, light settings): 4.0 min on 4 vCPUs (Intel Xeon).", "PBEsol+U relaxation (52 atoms, 3×3×3 k-mesh, spin-polarised, 8 steps): 82 s on 16 vCPUs (Intel Xeon).", "PBEsol+U single point with band energies, 3 runs (52 atoms, 96 k-points, spin-polarised): from 1.8 min (bands at 15 k-points) to 2.9 min (bands at 53 k-points) on 16 vCPUs (Intel Xeon), summing to 6.5 min.", "PBEsol+U DFPT permittivity and Born charges with their ground state (52 atoms, 54 k-points, further k-points of its own for the field's response, spin-polarised): 21 min on 16 vCPUs (Intel Xeon).", "phono3py and FourPhonon, phonon Boltzmann transport with three-phonon scattering and randomly sampled four-phonon processes, after a fit of force constants to given forces (52 atoms, 125 three-phonon q-points): 29 min on 16 vCPUs (AMD EPYC).", "Together these used 120 vCPU-hours."]}}